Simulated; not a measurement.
{"formula": "Rb2KUCl8", "space_group": "P2/m", "property": "effective masses", "method": {"name": "r²SCAN+U without spin–orbit coupling or phonons, as the bare bands' conductivity masses, averaged over each edge's carriers at 300 K", "program": "The DFT code and BoltzTraP2 26.3.1"}, "notes": ["A carrier's mass is the harmonic mean over directions.", "The distance to the next band is the least at one k-point, among the states within 0.1 eV of the edge.", "A density-of-states mass is that of one band with both spins which would hold as many carriers.", "The moments are held in their order, which a real crystal may have lost at 300 K. Another order, even of nearly the same energy, can halve or double a heavy mass.", "Values are capped at 50 mₑ. A heavier mass is only rough, and the interpolation's noise can make it far too light.", "These masses can depend strongly on the U, and with the same U two codes differed by a quarter in one of our tests. Real carriers in such a crystal may hop as small polarons, which are left out.", "In reality an actinide's 5f bands are much changed by spin–orbit coupling and by correlation, which are left out, so the figures for any edge that is made of them are only a rough guide.", "Coordinates of k are in the reciprocal axes of the conventional cell.", "The remaining notes are on the crystal's structure and ground state.", "The ground state's moments on uranium are the spins alone, without the orbital moments that spin–orbit coupling brings. The real moments on uranium, and their order, may be quite different, or they may vanish.", "In our tests on UO₂, CeO₂ and CeF₃, the gap in r²SCAN+U was about 1 to 3 eV too narrow (against the measured gaps in Chen and Kaltsoyannis, J. Phys. Chem. C 126, 11426, 2022; Lukens et al., Chemical Science, 2023; and Itoh et al., Journal of Luminescence, 2009).", "With spin–orbit coupling a gap in r²SCAN+U is usually too narrow, so it needn't be nearer the real one than the gap without.", "r²SCAN+U can choose the wrong magnetic order, or give one to a crystal that really has none."], "caution": "Some of these results are doubtful; see the notes after them.", "structure": {"cell": {"a": 6.08, "b": 9.555, "c": 7.891, "beta": 89.93}, "sites": [["Rb", "2i", 0, 0.2371, 0], ["K", "1g", 0.5, 0, 0.5], ["U", "1h", 0.5, 0.5, 0.5], ["Cl", "2m", 0.1605, 0, 0.2346], ["Cl", "2n", 0.276, 0.5, 0.2255], ["Cl", "4o", 0.2579, 0.3105, 0.6231]], "relaxed_in": "r²SCAN+U (U = 1 eV on uranium)", "starting_structure": "a calculated one from the Alexandria database"}, "values": {"electron_mass_mₑ": 44, "electron_masses_by_direction_mₑ": {"along [101]": 18, "at 15° from [10−1]": "over 50", "along b": "over 50"}, "electron_density_of_states_mass_mₑ": 13, "effective_density_of_conduction_states_at_300_K_per_cm3": 1.2e+21, "conduction_bottom_at": "zone-boundary point k = (0, 0, 0.5)", "distance_to_the_next_conduction_band_of_its_spin_eV": 0.0, "distance_to_the_conduction_bottom_of_the_other_spin_eV": 0.45, "hole_mass_mₑ": 16, "hole_masses_by_direction_mₑ": {"at 9° from [10−1]": 6.8, "at 23° from [101]": 22, "along b": "over 50"}, "hole_density_of_states_mass_mₑ": 10, "effective_density_of_valence_states_at_300_K_per_cm3": 8e+20, "valence_top_at": "zone-boundary point k = (0, 0.5, 0)", "distance_to_the_next_valence_band_of_its_spin_eV": 0.07, "distance_to_the_valence_top_of_the_other_spin_eV": 0.01}, "ground_state": {"method": "r²SCAN+U", "program": "dft", "energy_above_hull_meV_per_atom": 84, "magnetic_order": "ferromagnetic", "kind_of_order_is_decided_in_this_method": false}, "notes_on_the_results": {"notes": ["Electrons, whose edge lies at the zone-boundary point k = (0, 0, 0.5): 17.8 mₑ along [101], 99 at 15° from [10−1] and 440 along b, with a harmonic mean of 43.8. Their density-of-states mass, that of one band with both spins which would hold as many carriers as all their valleys do, is 12.8 mₑ. At the edge's own wavevector, the next band of its spin lies 0.06 eV higher. Among the states within 0.1 eV of the edge, that vertical distance falls to zero. The other spin's edge lies about 0.45 eV higher.", "Holes, whose edge lies at the zone-boundary point k = (0, 0.5, 0): 6.81 mₑ at 9° from [10−1], 21.8 at 23° from [101] and 3500 along b, with a harmonic mean of 15.5. Their density-of-states mass, that of one band with both spins which would hold as many carriers as all their valleys do, is 10.1 mₑ. At the edge's own wavevector, the next band of its spin lies 0.16 eV lower. Among the states within 0.1 eV of the edge, that vertical distance falls to about 0.07 eV. The other spin's edge lies about 0.01 eV lower.", "The gap of these bands, 1.01 eV, is well under HSE06's, 2.08, so their edges may be other states than the real ones, or have other shapes.", "The remaining notes are on the crystal's structure and ground state.", "The crystal's relaxation moved far from the starting structure.", "The magnetic order is undecided, since the lowest states are too close to rank with confidence."], "on_the_method": {"known_error": "We have no test on magnets or on bands as narrow as its electrons' and holes', whose masses depend strongly on the functional and the U, and whose real carriers often hop as small polarons."}}, "run_times": {"this_property": ["r²SCAN+U single point with band energies, 4 runs (12 atoms, 80 k-points, spin-polarised): from 39 s (bands at 42 k-points) to 2.5 min (bands at 221 k-points) on 16 vCPUs (Intel Xeon), summing to 6.6 min.", "BoltzTraP2, band interpolation and Boltzmann transport (12 atoms, 21 bands, 223 irreducible k-points): 6 s on 4 vCPUs (AMD EPYC).", "Together these used 1.8 vCPU-hours."]}}